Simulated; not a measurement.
{"formula": "Si3Cl8", "space_group": "F-43c", "property": "band gap", "method": {"name": "HSE06, without phonons or spin–orbit coupling, but for the values that name the coupling", "program": "dft", "known_error": "In our tests on crystals of molecules or rare-gas atoms, HSE06's gap was 2 to 4.6 eV narrower than our G₀W₀'s and 3.8 narrower than one measured band gap, though 0.3 above one edge of absorption."}, "structure": {"cell": {"a": 16.966}, "sites": [["Si", "8a", 0, 0, 0], ["Si", "8b", 0.25, 0.25, 0.25], ["Si", "32e", 0.0796, 0.0796, 0.0796], ["Cl", "32e", 0.3187, 0.3187, 0.3187], ["Cl", "96h", 0.0175, 0.1173, 0.1751]], "relaxed_in": "r²SCAN+rVV10", "starting_structure": "a measured one from the Crystallography Open Database"}, "values": {"band_gap_eV": 5.9, "gap_type": "direct", "valence_top_at": "X", "conduction_bottom_at": "X", "least_direct_gap_eV": 5.9, "band_gap_with_spin_orbit_eV": 5.89}, "ground_state": {"method": "r²SCAN+rVV10", "program": "dft", "energy_above_hull_meV_per_atom": 23, "band_gap_eV": 5.16, "magnetic_order": "none"}, "notes_on_the_results": {"notes": ["The gap with spin–orbit coupling is HSE06's, less the 0.01 eV that the coupling takes from the gap in r²SCAN on this structure.", "The remaining notes are on the crystal's structure and ground state.", "Its volume ends 6% smaller than in the measured structure from which it began. The calculation leaves out thermal and zero-point expansion."]}, "run_times": {"this_property": ["HSE06 single point with band energies (44 atoms, 2×2×2 k-mesh, bands at 1 k-point): 49 s on 32 vCPUs (Intel Xeon).", "r²SCAN single point (44 atoms, 2×2×2 k-mesh): 21 s on 4 vCPUs (Intel Xeon).", "r²SCAN single point (44 atoms, 4×4×4 k-mesh): 23 s on 16 vCPUs (Intel Xeon).", "r²SCAN single point with band energies, 2 runs (44 atoms, 2×2×2 k-mesh): 8 s (bands at 3 k-points) and 22 s (bands at 8 k-points) on 16 vCPUs.", "r²SCAN+SOC single point with band energies (44 atoms, 2×2×2 k-mesh, with a search for the band edges over many further k-points): 2.8 min on 16 vCPUs (Intel Xeon).", "Together these used 86 vCPU-minutes.", "Of these, the runs added for a study of the band edges with spin–orbit coupling (methods run: r²SCAN, r²SCAN+SOC) used 60 vCPU-minutes.", "A calculation may also rest on runs that weren't added for it."]}}